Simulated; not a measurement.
{"formula": "Cd4TeSe2S", "space_group": "I-42m", "property": "point defect", "of": {"defect": "V on Cd's site"}, "method": {"name": "r²SCAN+rVV10 supercell at one k-point, searched from several starting structures in PBEsol, corrected for its size, and set against HSE06's band edges", "program": "VASP 6.6.1, with our DFT code for the band edges and the permittivity, and pydefect 0.10.1 for the correction", "known_error": "Twenty-nine levels of Ti to Cu, nearly all in tetrahedral semiconductors, were 0.2 eV from measured ones on average, but both in gaps of over 3.5 eV were 0.8 too high; formation energies were 0.5 eV off for Schottky and Frenkel pairs, nearly all in halides, and a like calculation of neutral oxygen vacancies was 0.8 eV off."}, "notes": ["Charges from +3 to −1 were calculated, in a supercell of 48 atoms whose images lie 11.5 Å apart. There, at one mean-value k-point, away from Γ, VASP relaxed 25 defect structures with PBEsol, and then, with r²SCAN+rVV10, the best at each charge that the defect held. A relaxation stops, often at its first step in the second functional, once it is predicted to gain under 4 meV more in the first or 8 meV in the second, and that gain is counted. One that runs out of steps may have up to 50 meV left. The size correction (after Kumagai and Oba) uses a static permittivity of 10.0.", "Where V has a partly filled d or f shell, its levels are less sure, since r²SCAN misplaces such a shell.", "Only the nearest neighbours are listed, so longer bonds may be left out.", "The remaining notes are on the crystal's structure and ground state.", "Without spin–orbit coupling, a narrow gap in r²SCAN+rVV10 of a compound of Sb, Te, Hg or Tl can be too wide as well as too narrow.", "With spin–orbit coupling a gap in r²SCAN+rVV10 is usually too narrow, so it needn't be nearer the real one than the gap without."], "caution": "Some of these results are doubtful; see the notes after them.", "values": {"host_band_gap_eV": 1.56, "stable_charges": [1, 0], "transition_levels": [{"charges": "+1/0", "above_valence_band_eV": 1.25, "below_conduction_band_eV": 0.31}], "formation_energy_with_fermi_level_at_valence_band_top_eV": {"+3": 0.96, "+2": 0.51, "+1": 0.3, "0": 1.54}, "formation_energy_with_fermi_level_in_mid_gap_eV": 1.08, "growth_for_these_energies": {"favours_the_defect": "most", "chemical_potentials_from_elements_at_0_K_eV": {"V": -1.1, "Cd": 0.0}, "in_equilibrium_with": ["the phases into which the crystal would decompose, in its place", "solid CdS from the Materials Project", "solid VS from the Materials Project"]}, "unpaired_electrons": {"+1": 2, "0": 3}, "capture_of_a_carrier": {"charge_before": 0, "captures": "hole", "zero_phonon_line_eV": 1.25, "relaxation_energy_eV": 0.35, "mean_phonon_energy_meV": 22, "huang_rhys_factor": 15.4, "classical_barrier_to_nonradiative_capture_eV": 0.59, "emission_peak_if_radiative_eV": 0.9, "emission_width_at_300_K_eV": 0.32}}, "structure": {"cell": {"a": 6.148, "c": 12.239}, "sites": [["Cd", "8i", 0.2318, 0.2318, 0.6266], ["Te", "2a", 0, 0, 0], ["Se", "4d", 0, 0.5, 0.25], ["S", "2b", 0, 0, 0.5]], "relaxed_in": "r²SCAN+rVV10", "starting_structure": "a calculated one from the Alexandria database"}, "ground_state": {"method": "r²SCAN+rVV10", "program": "our DFT code", "energy_above_hull_meV_per_atom": 11, "magnetic_order": "none"}, "notes_on_the_results": {"notes": ["Aligned by the mean electrostatic potential, HSE06's valence-band top lies 0.26 eV below r²SCAN+rVV10's, and its conduction-band bottom 0.23 eV above r²SCAN+rVV10's, whose gap is 1.07 eV with the supercell's settings. These values leave out spin–orbit coupling, which narrows the ground state's gap by 0.12 eV. Unless it is said below, a deep level stays put while those edges move, so its depth changes by that edge's shift.", "At a charge of +1, with two unpaired electrons and 90% of the atoms' spin on one V, it has 1 S at 2.33 Å, 2 Se at 2.47 Å and 1 Te at 2.66 Å, where Cd had 1 S at 2.54 Å, 2 Se at 2.65 Å and 1 Te at 2.80 Å. At a charge of 0, with three unpaired electrons and 92% of the atoms' spin on one V, it has 1 S at 2.39 Å, 2 Se at 2.55 Å and 1 Te at 2.74 Å, where Cd had 1 S at 2.54 Å, 2 Se at 2.65 Å and 1 Te at 2.80 Å.", "These energies put the crystal 11 meV per atom above its competing phases of other formulas, which is within the functional's error, so it is taken as level with them, which narrows the chemical potentials' range or fixes them.", "At a charge of 0 the defect can capture a hole from the valence-band top, which frees 1.25 eV. The atoms then move, by 3.5 amu^½ Å in mass-weighted distance, and give 0.35 eV to phonons, so the emission peaks at 0.90 eV. Of that relaxation, 0.10 eV is the correction for the cell's size, mostly for the ions' polarisation beyond it. The motion and its forces are only those within the cell. By the forces that set off that motion, the phonons' mean energy is 22 meV, and so the Huang–Rhys factor is 15. That makes the band 0.21 eV wide at half its height in the cold, and 0.32 eV at 300 K. The two states' parabolas cross 0.59 eV up, which is the classical barrier to capture without light. Any error in HSE06's gap passes into these energies. Stiff modes rule the phonons' mean energy, so the Huang–Rhys factor is a lower bound. This isn't the light of a transition within V's own d or f shells, which wasn't calculated. In our tests in GaN, this method's emission peaks were 0.15 to 0.9 eV too low.", "With the Fermi level at the valence-band top, the formation energy is 4.20 eV at a charge of −1. By these runs that charge is never stable, and in a larger cell the defect may not keep it."]}, "run_times": {"this_property": ["Our DFT code, r²SCAN single point, 2 runs (8 atoms): 5 s (36 k-points) and 15 s (200 k-points) on 4 vCPUs (AMD EPYC).", "Our DFT code, r²SCAN single point with band energies, 2 runs (8 atoms, 36 k-points): 4 s (bands at 3 k-points) and 19 s (bands at 49 k-points) on 4 vCPUs.", "Our DFT code, HSE06 single point (8 atoms, 75 k-points): 49 s on 16 vCPUs (AMD EPYC).", "Our DFT code, r²SCAN single point with band energies (8 atoms, 75 k-points, bands at 4 k-points): 10 s on 4 vCPUs (AMD EPYC).", "Our DFT code, r²SCAN DFPT Γ-point phonons, permittivity and Born charges with their ground state (8 atoms, 5×5×5 k-mesh, 7×7×7 k-mesh for the density and further k-points of its own for the field's response): 66 s on 16 vCPUs (AMD EPYC).", "pydefect, finite-size charge corrections, 26 runs: 2 to 3 s each on 4 vCPUs, summing to 57 s.", "Its runs, timed or not, include those on the perfect crystal, and any on an element, but not those behind its hull of competing phases."]}}